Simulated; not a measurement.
{"formula": "Al4C2SeS", "space_group": "I-4", "property": "electric field gradients and quadrupole couplings", "method": {"name": "r²SCAN", "program": "dft", "known_error": "In our tests on 74 crystals, 83 quadrupole couplings of various elements lay typically 10% from the measured ones, and within 25% four times in five, though small ones can be far off."}, "notes": ["The gradients are for atoms at rest. Vzz is the tensor's principal value of largest size. A coupling is the size of eQVzz/h, for the isotope's tabulated quadrupole moment Q (Stone, IAEA, INDC(NDS)-0833, 2021). A site's number counts its element's sites in the structure's order.", "The remaining notes are on the crystal's structure and ground state.", "The gap in r²SCAN is typically 20 to 30% too narrow, by our tests."], "values": {"sites": {"Al": {"Vzz_1e21_V_per_m2": -6.63, "asymmetry": 0.48, "Vzz_axis": "at 26° to its shortest bond (to C)", "isotope": "27Al", "quadrupole_coupling_size_MHz": 23.5, "highest_NQR_line_MHz": 6.77}, "C1": {"Vzz_1e21_V_per_m2": 0.61, "asymmetry": 0.0}, "C2": {"Vzz_1e21_V_per_m2": -0.032, "asymmetry": 0.0}, "Se": {"Vzz_1e21_V_per_m2": -4.37, "asymmetry": 0.0}, "S": {"Vzz_1e21_V_per_m2": -3.16, "asymmetry": 0.0, "isotope": "33S", "quadrupole_coupling_size_MHz": 5.31, "highest_NQR_line_MHz": 2.66}}}, "structure": {"cell": {"a": 5.099, "c": 9.741}, "sites": [["Al", "8g", 0.1685, 0.2448, 0.1273], ["C", "2a", 0, 0, 0], ["C", "2c", 0, 0.5, 0.25], ["Se", "2b", 0, 0, 0.5], ["S", "2d", 0, 0.5, 0.75]], "relaxed_in": "r²SCAN", "starting_structure": "a calculated one from the Open Quantum Materials Database"}, "ground_state": {"method": "r²SCAN", "program": "dft", "energy_above_hull_meV_per_atom": 7, "magnetic_order": "none"}, "notes_on_the_results": {"notes": ["By Löwdin's projections, Al's p orbital along the axis of Vzz holds 0.59 electrons, and the two across it 0.47 each on average. These counts move charge from anions to cations, so they compare only between sites with like neighbours, and to about 0.03 electron. So small an imbalance says little about the gradient."]}, "run_times": {"this_property": ["r²SCAN single point with electric field gradients (8 atoms, 300 k-points): 4 s on 4 vCPUs (AMD EPYC).", "r²SCAN single point (8 atoms, 300 k-points): 4 s on 4 vCPUs (AMD EPYC).", "Together these used 32 vCPU-seconds."]}}